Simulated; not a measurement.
{"formula": "Ti3V3Pd2", "space_group": "Pmm2", "property": "magnetic ground state among collinear orders", "method": {"name": "r²SCAN", "program": "dft", "known_error": "On metals of V to Ni other than oxides and halides in our tests, it told rightly whether a magnet has a net moment or is an antiferromagnet in 82 of 96, made strong magnets' net moments 14% too large on average, and gave moments to 13 of 22 that have no magnetic order. Its competing phases and elements may have used any of our builds. Put on one zero, their energies agreed within 0.13 meV per atom in nine of ten, but about one magnetic run in fifty ended in another state."}, "notes": ["The moments are spins alone, and a site's is that within a sphere whose radius is about 0.4 of its atom's shortest bond.", "A label such as Ti1 counts that element's sites, in the structure's order.", "Plain r²SCAN's moments in the antiferromagnetic metals that we tested were about right where the measured ones are large, but 1 to 2 μB too high where those are about 2 μB or less. Plain r²SCAN also gives moments, small or large, to many metals that have no magnetic order."], "caution": "Some of these results are doubtful; see the notes after them.", "values": {"magnetic_order": "antiferromagnetic", "kind_of_order_is_decided_in_this_method": true, "net_moment_μB_per_formula_unit": 0.0, "site_moments_μB": {"Ti1": [0.12, -0.12], "V1": [1.09, -1.09], "V2": [0.84, -0.84]}, "list_of_orders": [{"order": "the ground state's order (spins opposed in none of the V2–V2 pairs at 2.43 Å, all at 2.45 Å, none of the V1–V2 pairs at 3.00 Å, all of the V1–V1 pairs at 4.88 Å, all at 4.91 Å and none at 4.94 Å)", "energy_meV_per_magnetic_atom": -23}, {"order": "spins opposed in none of the V1–V1 pairs at 4.88 Å, all at 4.91 Å and all at 4.94 Å (1.2 μB on only 1/3 of the V)", "energy_meV_per_magnetic_atom": -16.6}, {"order": "spins opposed in none of the V1–V1 pairs at 4.88 Å, all at 4.91 Å and none at 4.94 Å (1.2 μB on only 1/3 of the V)", "energy_meV_per_magnetic_atom": -13.9}, {"order": "parallel spins on V1 (0.7 μB on only 1/3 of the V)", "energy_meV_per_magnetic_atom": 0}]}, "structure": {"cell": {"a": 4.9, "b": 4.929, "c": 4.93}, "sites": [["Ti", "1a", 0, 0, 0], ["Ti", "2h", 0.5, 0.2522, 0.2616], ["V", "1a", 0, 0, 0.5086], ["V", "2f", 0.2483, 0.5, 0.7545], ["Pd", "1b", 0, 0.5, 0.2551], ["Pd", "1c", 0.5, 0, 0.7605]], "relaxed_in": "r²SCAN", "starting_structure": "a calculated one from the Open Quantum Materials Database"}, "ground_state": {"method": "r²SCAN", "program": "dft", "energy_above_hull_meV_per_atom": 65}, "notes_on_the_results": {"notes": ["By their coarse meshes of k-points, the list's energies can be several meV off.", "Spins are parallel out to 2.43 Å, and opposed in all of the V2–V2 pairs at 2.47 Å and in none of the V1–V2 pairs at 3.00 Å. The spins form (101) layers 1.8 Å apart, two up and two down.", "This is the lowest state found from ten collinear starts. The list's distances and energies, per V, are from rougher runs with fewer k-points, on the structure relaxed from parallel spins. With the two compared states relaxed and with the full k-points, this state lies 27 meV per V below parallel spins. The list leaves out further states, from −10.2 up."]}}